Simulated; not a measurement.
{"formula": "Na2GeAs2", "space_group": "Ibam", "property": "relaxed structure and formation energy", "method": {"name": "r²SCAN+rVV10", "program": "dft"}, "notes": ["A learned potential took the relaxation's first steps, and DFT finished it. No distortion of lower symmetry was looked for, except any that an order of spins or orbitals brings, so the crystal may be unstable against one.", "The hull is built from a list of measured and predicted phases of these elements, in the same method. Most of those were relaxed by a learned potential and then loosely by DFT, which in a few left the potential's cell as it was.", "The formation energy is relative to bcc Na, diamond Ge and grey As.", "Our list of phases has no other structure of this formula, so none was compared."], "caution": "Some of these results are doubtful; see the notes after them.", "structure": {"cell": {"a": 6.598, "b": 11.599, "c": 6.458}, "sites": [["Na", "8j", 0.1495, 0.3636, 0], ["Ge", "4a", 0, 0, 0.25], ["As", "8j", 0.1959, 0.1129, 0]], "relaxed_in": "r²SCAN+rVV10", "before_relaxation": {"source": "a calculated one, made by putting other elements into a structure from the Materials Project or the Crystallography Open Database and relaxing it with the learned potential PET-OMat", "space_group": "Ibam", "cell": {"a": 6.83, "b": 11.598, "c": 6.611}, "sites": [["Na", "8j", 0.1431, 0.3656, 0], ["Ge", "4a", 0, 0, 0.25], ["As", "8j", 0.1945, 0.1121, 0]]}}, "values": {"formation_energy_eV_per_atom": -0.386, "energy_above_hull_meV_per_atom": 32, "cohesive_energy_eV_per_atom": 2.88, "band_gap_eV": 0.56, "gap_is_direct": false, "least_direct_gap_eV": 0.83, "density_g_per_cm3": 3.61, "volume_Å3_per_atom": 24.71, "magnetic_order": "none", "dimensions_of_bonding": 3, "is_polar": false, "nearest_neighbours_Å": {"Ge–As": 2.45, "Na–As": 2.92}, "neighbours": {"Na": "5 As at 2.92 to 3.40 Å and 2 Ge at 3.23 Å [1 more As at 3.62 Å]", "Ge": "4 As at 2.45 Å [GeAs₄ tetrahedron, angles 97 to 116°]", "As": "2 Ge at 2.45 Å (83° apart) and 5 Na at 2.92 to 3.40 Å"}, "shortest_distances_of_other_pairs_Å": {"Ge–Ge": 3.23, "Na–Na": 3.73}, "lowest_mixture_of_other_formulas": [{"formula": "Na2Ge3As3", "space_group": "C2/m", "share_of_atoms": 0.457, "formation_energy_eV_per_atom": -0.306, "structure_is_by_analogy": true}, {"formula": "NaAs", "space_group": "P2_1/c", "share_of_atoms": 0.286, "formation_energy_eV_per_atom": -0.509, "structure_is_from": "the Materials Project"}, {"formula": "Na5GeAs3", "space_group": "P2_1/c", "share_of_atoms": 0.257, "formation_energy_eV_per_atom": -0.517, "structure_is_from": "the Materials Project"}], "energy_above_that_mixture_meV_per_atom": 32}, "notes_on_the_results": {"notes": ["With a gap as narrow as this crystal's, r²SCAN+rVV10 can put the wrong valley lowest, as it does in Ge.", "Through its 5 As, Na shares edges with 7 Na and 2 Ge, and corners with 6 Na (Na–As–Na 91 to 167°) and 6 Ge. Through its 4 As, Ge shares edges with 4 Na and 2 Ge, and corners with 12 Na.", "The relaxed crystal is itself among the listed phases, one built by analogy with a form of K₂GeAs₂.", "No moments survive from a start with parallel spins.", "The band gap is indirect, from a point near k = (0.56, 0, 0) to the zone-boundary point k = (0, 1, 0). The least direct gap lies at the zone-boundary point k = (0, 1, 0). Here k is in the reciprocal axes of the conventional cell.", "At its size, the gap in r²SCAN+rVV10 is typically 20 to 40% too narrow, by our tests, and can be under half the real one."], "on_the_method": {"known_error": "On compounds with a large volume per atom in our tests, it missed measured formation enthalpies by 0.06 eV per atom and volumes by 1.7% on average. Its competing phases and elements may have used any of our builds. Put on one zero, their energies agreed within 0.13 meV per atom in nine of ten, but about one magnetic run in fifty ended in another state."}}, "run_times": {"relaxation_and_ground_state": ["The learned potential PET-MAD, first guess at the structure, which DFT may not use (10 atoms): 14 s on 4 vCPUs (Intel Xeon).", "r²SCAN+rVV10 single point, 2 runs (10 atoms): 17 s (36 k-points, spin-polarised) and 22 s (144 k-points) on 4 vCPUs (Intel Xeon).", "r²SCAN+rVV10 relaxation (10 atoms, 75 k-points, 7 steps): 10 s on 16 vCPUs (Intel Xeon).", "r²SCAN+rVV10 single point with band energies (10 atoms, 96 k-points, bands at 96 k-points): 12 s on 16 vCPUs (Intel Xeon).", "r²SCAN+rVV10 single point with band energies (10 atoms, 96 k-points, bands at 11 k-points): 13 s on 4 vCPUs (Intel Xeon).", "Together these used 10 vCPU-minutes."]}}